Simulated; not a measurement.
{"formula": "Yb2Cr2C3", "space_group": "C2/m", "property": "electric field gradients and quadrupole couplings", "method": {"name": "r²SCAN", "program": "dft", "known_error": "In our tests on 74 crystals, none a known magnet or with a U, 83 quadrupole couplings lay typically 10% from the measured ones, but small ones can be far off, and in four salts with nearly degenerate d orbitals Fe's Mössbauer splittings were mostly 1.6 to 3 times too large."}, "notes": ["The gradients are for atoms at rest. Vzz is the tensor's principal value of largest size. A coupling is the size of eQVzz/h, for the isotope's tabulated quadrupole moment Q (Stone, IAEA, INDC(NDS)-0833, 2021). A site's number counts its element's sites in the structure's order.", "Spin–orbit coupling is left out, which can move the gradients at and beside Yb. In our tests it moved some heavy elements' by next to nothing, and Bi's in Bi₂Se₃ by over half.", "The gradients are those of the magnetic state, whose order, uneven filling of the orbitals or slight distortion can give a site a gradient or an asymmetry that the structure's symmetry forbids. Where it makes a site's atoms differ, the largest is given. An NQR line leaves out the hyperfine field of that order, which would split it.", "The remaining notes are on the crystal's structure and ground state.", "r²SCAN binds trivalent Yb too weakly, by about 0.6 eV for each Yb atom beyond its usual error, and divalent YbCl₂ by 0.4, in our tests against measurement. It also puts Yb's filled 4f levels too high, which narrows the gap of a compound of divalent Yb or closes it.", "r²SCAN can give a metal moments that are too large, or that the real one lacks, and can choose the wrong order."], "caution": "Some of these results are doubtful; see the notes after them.", "values": {"sites": {"Yb": {"Vzz_1e21_V_per_m2": null}, "Cr": {"Vzz_1e21_V_per_m2": -3.77, "asymmetry": 0.92, "Vzz_axis": "along b", "isotope": "53Cr", "quadrupole_coupling_size_MHz": 13.7, "highest_NQR_line_MHz": 7.74}, "C1": {"Vzz_1e21_V_per_m2": -1.6, "asymmetry": 0.89}, "C2": {"Vzz_1e21_V_per_m2": -1.5, "asymmetry": 0.83}}}, "structure": {"cell": {"a": 10.198, "b": 3.473, "c": 5.482, "beta": 106.07}, "sites": [["Yb", "4i", 0.3975, 0, 0.6854], ["Cr", "4i", 0.1579, 0, 0.8957], ["C", "2a", 0, 0, 0], ["C", "4i", 0.3016, 0, 0.2229]], "relaxed_in": "r²SCAN", "starting_structure": "a calculated one from the Materials Project"}, "ground_state": {"method": "r²SCAN", "program": "dft", "energy_above_hull_meV_per_atom": 0, "magnetic_order": "antiferromagnetic", "kind_of_order_is_decided_in_this_method": false}, "notes_on_the_results": {"notes": ["In 10²¹ V/m², Vzz comes out as −15.9 (asymmetry 0.89) at Yb. That isn't given as a value, since the f shell may be partly filled, and this calculation can't be relied on for which of its orbitals are filled.", "By Löwdin's projections, Cr's d orbitals hold 5.00 electrons, and dxy + dx²−y² − (dxz + dyz)/2 − dz² is −0.07, with z along the axis of Vzz. These counts move charge from anions to cations, so they compare only between sites with like neighbours, and to about 0.03 electron. A positive imbalance makes Vzz more positive, but uneven p orbitals, which aren't counted, often outweigh it.", "At C1 and C2, a coarser mesh of k-points may change the gradient by up to a quarter, or by 0.04 × 10²¹ V/m² where it is small.", "Where the asymmetry is near 1, Vzz's sign and axis say little.", "The remaining notes are on the crystal's structure and ground state.", "The magnetic order is undecided, since the lowest states are too close to rank with confidence.", "Spin–orbit coupling takes the ground state's density of states at the Fermi level from 0.51 to 0.94 per eV per atom. So large a change may come from a sharp peak, and is then unreliable."]}, "run_times": {"this_property": ["r²SCAN single point with electric field gradients, 2 runs (14 atoms, spin-polarised): 75 s (540 k-points) and 2.1 min (1,080 k-points) on 16 vCPUs (AMD EPYC).", "r²SCAN single point (14 atoms, 512 k-points, spin-polarised): 85 s on 16 vCPUs (AMD EPYC).", "Together these used 76 vCPU-minutes."]}}